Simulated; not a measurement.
{"formula": "Ba2IrO4", "space_group": "I4_1/acd", "property": "surface energy and work function", "of": {"face": "(1 0 3)", "termination": "BaO2, with Ir at 1.08 Å beneath it as cut"}, "method": {"name": "r²SCAN on a slab", "program": "dft", "known_error": "In our r²SCAN tests on four faces of Fe and Ni, work functions were 0.25 to 1.0 eV too low, and Fe's mean surface energy matched measurement; other magnets' are untested."}, "notes": ["The slab was started in the crystal's magnetic order, and no other was tried at the face.", "The surface stress is rough: in our test on one face of a metal, it went from 0.8 to 1.9 N/m with the mesh and the thickness.", "The moments are sizes, for each element's outermost atoms, however deep those lie. Each is within a sphere whose radius is about 0.4 of its atom's shortest bond, so a change in that bond at the face changes the value by that alone.", "The cut isn't flat, but goes round some atoms.", "The cut breaks 24.4 Ba–O (2.70 to 2.95 Å) and 4.4 Ir–O (2.01 Å) bonds per nm², for the two new faces together.", "The slab is bare and stoichiometric. A learned potential (PET-OMat) chose its cut and starting positions, from which r²SCAN relaxed it. A reconstruction may have been missed, and no other thickness was tried.", "The values leave out spin–orbit coupling.", "The remaining notes are on the crystal's structure and ground state.", "Without a U, r²SCAN can turn an insulating oxide or halide with moments into a metal.", "The magnetic orders were compared without spin–orbit coupling, which is strong on Ir, and can change which is lowest.", "r²SCAN can give a metal moments that are too large, or that the real one lacks, and can choose the wrong order."], "caution": "The crystal's structure or ground state is in some doubt; see the notes after the results.", "values": {"surface_energy_J_per_m2": 0.86, "work_function_eV": 3.2, "tensile_surface_stress_averaged_over_directions_N_per_m": -0.6, "outer_atoms_move_out_from_slab_middle_A": {"O": -0.07, "Ba": -0.11}, "moment_within_spheres_of_topmost_atoms_μB": {"Ir": 1.05}, "their_moment_within_spheres_in_the_crystal_μB": {"Ir": 0.45}}, "structure": {"origin_choice": 2, "cell": {"a": 5.668, "c": 26.893}, "sites": [["Ba", "16d", 0, 0.25, 0.052], ["Ir", "8a", 0, 0.25, 0.375], ["O", "16d", 0, 0.25, 0.2983], ["O", "16f", 0.226, 0.476, 0.125]], "relaxed_in": "r²SCAN", "starting_structure": "a guess, made by putting other elements into another crystal's structure, and relaxing or resizing it with learned potentials", "slab": {"atoms": 84, "thickness_A": 14.4, "surface_cell": {"a": 5.67, "b": 16.16, "gamma": 100.1}}}, "ground_state": {"method": "r²SCAN", "program": "dft", "energy_above_hull_meV_per_atom": 12, "magnetic_order": "ferromagnetic", "kind_of_order_is_decided_in_this_method": false}, "notes_on_the_results": {"notes": ["The remaining notes are on the crystal's structure and ground state.", "The magnetic order is undecided, since the lowest states are too close to rank with confidence.", "Spin–orbit coupling takes the ground state's largest spin moment from 0.46 to 0.29 μB."]}, "run_times": {"this_property": ["The learned potential PET-OMat, first guess at the structure, which DFT may not use (28 atoms): 8 s on 4 vCPUs (Intel Xeon).", "The learned potential PET-OMat, screening and relaxations of candidate slabs, 4 runs: from 67 s (at most 96 atoms, 1 face) to 4.5 min (at most 160 atoms, 6 faces) on 16 vCPUs (AMD EPYC), summing to 11 min.", "r²SCAN relaxation in a fixed cell, 4 runs (spin-polarised, cell with vacuum): from 38 s (28 atoms, 49 k-points, 5 steps) to 6.7 min (84 atoms, 21 k-points, 7 steps) on 16 vCPUs (AMD EPYC), summing to 12 min.", "r²SCAN single point, 6 runs (spin-polarised): from 61 s (28 atoms, 100 k-points, cell with vacuum) to 9.0 min (84 atoms, 40 k-points, cell with vacuum) on 16 vCPUs (AMD EPYC), summing to 23 min.", "r²SCAN single point with band energies (56 atoms, 40 k-points, bands at 22 k-points, spin-polarised, cell with vacuum): 4.7 min on 16 vCPUs (AMD EPYC).", "Together these used 14 vCPU-hours.", "These runs were for 3 cuts of its faces together."]}}